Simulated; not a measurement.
{"title": "A matched pair for the selective deposition of Ru: RuO₄, with no inhibitor, on H-terminated Si(110) and on SiO₂", "precursor": "RuO₄ [ruthenium tetroxide]", "series": ["Selective deposition: RuO₄ [ruthenium tetroxide], with no inhibitor, on two surfaces. The first is each member in turn, and the second is amorphous SiO₂ with 4.1 OH per nm²", "Selective deposition: each precursor, with no inhibitor, on two surfaces. The first is Si(110), with one H on each top Si atom, and the second is amorphous SiO₂ with 4.1 OH per nm²"], "method": "Plane-wave PAW DFT, on periodic slabs. Learned potentials quenched any glass and proposed the poses and paths, and r²SCAN+rVV10 refined the lowest, so it gives the structures, bond lengths and charges. The other functionals' energies are single points on those structures, with hybrids only where the slab has a gap. A lower pose or path may exist, and only a few sorts of first reaction were searched.", "known_errors": "Such calculations failed our test of whether they predict a measured selectivity. A kinetic rule, which we fixed beforehand, turned their energies into a call of growth on one surface, on the other, or with no selectivity. It was right for 22 of 50 published cases (44%), where always saying “no selectivity” is right for 25. Of the 25 selective cases it got 6 and had 3 backwards, and it called 9 of the other 25 selective. Where all the functionals agreed it was right for 19 of 38. On 24 further cases it got 11, as does that same guess. This tests the slabs, the energies and that rule together, and says nothing of any one energy's accuracy. The simpler comparisons of rates that are given here weren't tested themselves, and neither they nor the methods' agreement should be read as a forecast of whether or where a film grows. Each surface is one small, ideal patch, which is taken to stay as it is. A rate is that of the most reactive site that was found, however scarce, so a face with few such sites can seem as reactive as one with many. Steps, grain boundaries, dirt, later reactions, the precursor's decomposition in the gas and the growth of nuclei are left out, so a ratio of first steps' rates isn't a film's selectivity. This method's transition states missed our check against measurements: r²SCAN+rVV10 put 18 of 19, mostly of small molecules on silicon and metals, lower against the gas than experiments do, and was off by 0.38 eV on average (76% of their mean size, or 3.7 decades in a rate at 250 °C), and rev-vdW-DF2 by 0.30 eV (59%). A second check judged r²SCAN+rVV10's mean errors by pass marks that we fixed beforehand. Its measurements are mostly of small molecules, and its desorptions mostly of weakly bound ones, near 200 K. The 55 free-energy barriers to desorption from metals were 22% off, mostly too high, which passes, but is no better than guessing one value for all (rev-vdW-DF2 was 30% off, mostly too low, and misses). Without Au and Ag r²SCAN+rVV10's error is 32%, which would miss. The 31 on bare oxides and graphite were 18% off, which passes (rev-vdW-DF2 was 29% off, and misses). The 20 prefactors of desorption were 1.5 decades off, mostly too high, which only just passes, but is no better than guessing one value for all. The 16 free-energy barriers to a first reaction on metals were 26% off, mostly too low, which misses (rev-vdW-DF2 was 26% off, mostly too low, and misses). The 14 free-energy barriers to a layer's decomposition on metals were 51% off, mostly too high, which misses, and is no better than guessing one value for all (rev-vdW-DF2 was 50% off, and misses). The worst was four times too high, in a perfect layer that left its fragments no free site, and 3 more layers gave no value. The 10 chances that a precursor reacts at a collision were 4.2 decades off, too high in 8, which misses, and is no better than guessing one value for all (rev-vdW-DF2 was 4.0 decades off, too high in 8, and misses). About half of those references are our estimates from the dose that saturates a face, whereas the calculation is for its best site. The 12 chances that H₂ or CH₄ reacts at a collision with a metal were 1.6 decades off, too high in 12, which passes (rev-vdW-DF2 was 1.0 decades off, too high in 10, and passes). The 43 full layers' densities were 27% off, which misses. On metals the outcome was right for 42 of 43 molecules that react on heating, and 18 of 27 that leave whole, which misses. Another 5 of its slowest cases hadn't ended. No rate was checked for a precursor of Mo, Ru or Hf, on a native oxide, or for any precursor on a layer. The SiO₂ slab isn't in its lowest form. The values here count from the slab as it was prepared, unless they say otherwise.", "definitions": "Energies are electronic ones, in eV, with no zero-point term. A binding energy, a top and a reaction energy count from the surface and the molecule apart, and are negative where they lie lower. A reaction's top is its highest saddle, or what stands in for one, and its products may lie higher still. Its barrier is that top above the whole molecule's bound state, as it's given. No barrier was searched between that state and the gas or a path's start, so the desorption barrier is taken as the binding's size. A reaction's values are those of the site where its path was followed, and its product may lie lower at another. A table of the fastest reaction's rates takes each method's own fastest at each temperature. A star marks what is bound to the surface, and ·H a molecule or ligand that has taken up a hydrogen.", "rates": {"about": "Rates are by transition-state theory, from each named method's energies on r²SCAN+rVV10's structures, with a value for each temperature. The spread is the range of the methods' logarithms. rev-vdW-DF2 and optB88-vdW are close kin, so their agreement shows little. Gases are ideal, with their translation, rigid rotation, symmetry number and spin. Calculated vibrations are r²SCAN+rVV10's harmonic ones, of the whole molecule and of the surface's light atoms that it engages. A small imaginary one counts as real, and any under 50 cm⁻¹ is raised to that. Every site is taken to cover 0.2 nm², to match the calculated one, to ignore its neighbours and to trap each molecule that strikes it while it's empty. Desorption follows from that by detailed balance. “At once” marks a constant over kT/h, about 10¹³ s⁻¹, where this theory fails and no spread is given. A reaction's rate is how fast an unreacted site is converted for good, if that were its only reaction. A product can fall back until its by-product leaves, or until a further step uses it up, which is assumed to take a second. Only the time that a site spends unreacted is counted, so a rate can exceed that step's. The rate includes the wait for a molecule, so it can't exceed the collisions, and methods that all reach that limit may still differ on the barrier. Tunnelling, other conformers and a weakly bound molecule's free gliding are left out, so the spread isn't the whole error. These are single steps on an ideal face, and not rates of growth.", "celsius": [150, 250, 350], "pressures_Pa": {"precursor": 10}}, "surfaces": {"H-terminated Si(110)": {"is": "Si(110), with one H on each top Si atom", "slab's_band_edges_from_the_vacuum_eV": {"r²SCAN+rVV10": {"highest_filled": -5.3, "lowest_empty": -3.23}, "HSE06-D3(BJ)": {"highest_filled": -5.52, "lowest_empty": -3.02}}}, "SiO₂": {"is": "amorphous SiO₂ with 4.1 OH per nm²", "note": "This is one patch of 1.5 nm² of one glass, whose sites differ from each other and from other patches'. It has strained small rings, and hollows about 5 Å deep.", "slab's_band_edges_from_the_vacuum_eV": {"r²SCAN+rVV10": {"highest_filled": -8.15, "lowest_empty": -1.93}, "HSE06-D3(BJ)": {"highest_filled": -9.09, "lowest_empty": -1.75}}}}, "precursor_on_the_clean_surfaces": {"H-terminated Si(110)": {"cell": "1.25 nm², 84 atoms before the gas, 2×2 k-points and 540 eV", "doubts": ["Some of these results are doubtful; see the notes after them."], "whole_molecule": {"held_by": "no bond or hydrogen bond, going by distances", "shortest_distances_Å": {"its Ru to the face's Si": 3.89}, "binding_energy_eV": {"r²SCAN+rVV10": -0.35, "rev-vdW-DF2": -0.31, "optB88-vdW": -0.41, "HSE06-D3(BJ)": -0.36, "spread": "0.10 eV (29%)"}, "vibrations": "calculated", "desorption": {"log10_prefactor_per_second_at_250_C": 14.9, "log10_rate_constant_per_second": {"r²SCAN+rVV10": [12.0, 12.5, 12.9], "rev-vdW-DF2": [12.4, 12.9, "at once"], "optB88-vdW": [11.3, 12.0, 12.4], "HSE06-D3(BJ)": [11.8, 12.4, 12.8], "spread": [1.1, 0.9, null]}}}, "fastest_reaction_by_r²SCAN+rVV10_at_250_C": {"equation": "Si–H* + RuO₄ → Si–(RuO₄·H)*", "doubts": ["Some of these results are doubtful; see the notes after them."], "sort": "addition of the face's Si–H to its oxo ligand", "lengths_at_its_top_Å": {"Si–H, parting": 1.54, "H–O, forming": 1.79, "O–Si, forming": 2.4}, "barrier_eV": {"r²SCAN+rVV10": 0.17, "rev-vdW-DF2": 0.11, "optB88-vdW": 0.13, "HSE06-D3(BJ)": 0.14, "spread": "0.06 eV (35%)"}, "top_eV": {"r²SCAN+rVV10": -0.18, "rev-vdW-DF2": -0.2, "optB88-vdW": -0.28, "HSE06-D3(BJ)": -0.22, "spread": "0.10 eV (56%)"}, "reaction_energy_eV": {"r²SCAN+rVV10": -2.9, "rev-vdW-DF2": -2.54, "optB88-vdW": -2.66, "HSE06-D3(BJ)": -3.67, "spread": "1.13 eV (39%)"}, "vibrations": "calculated", "log10_prefactor_per_second_at_250_C": 11.9, "notes_on_the_results": {"doubts": ["Another proposed path, which might be lower, came to nothing in DFT."]}}, "log10_rate_of_the_fastest_reaction_per_site_per_second": {"r²SCAN+rVV10": [2.5, 2.2, 2.1], "rev-vdW-DF2": [2.8, 2.5, 2.3], "optB88-vdW": [3.6, 3.2, 2.9], "HSE06-D3(BJ)": [3.0, 2.6, 2.4], "spread": [1.1, 1.0, 0.8]}, "notes_on_the_results": {"doubts": ["In r²SCAN+rVV10 the bound molecule closes the slab's gap, so part of an electron has probably moved between them, and the binding may depend more than usual on the cell and the functional.", "The search for poses also met a reacted state (RuO₄ → RuO₃(H)* + O*, with what it took from the face in brackets) at about -5.8 eV in r²SCAN+rVV10, below the bound molecule and every product on the surface that is given. No path to it is given, so the molecule may be held more firmly than these values and rates suggest."]}}, "SiO₂": {"cell": "1.45 nm², 101 atoms before the gas, 1×1 k-points and 540 eV", "whole_molecule": {"held_by": "no bond or hydrogen bond, going by distances", "shortest_distances_Å": {"its Ru to the face's O": 3.24}, "bader_charge_of_the_bound_molecule_e": -0.02, "binding_energy_eV": {"r²SCAN+rVV10": -0.64, "rev-vdW-DF2": -0.49, "optB88-vdW": -0.7, "HSE06-D3(BJ)": -0.7, "ωB97M-V": -0.62, "spread": "0.21 eV (33%)"}, "vibrations": "calculated", "desorption": {"log10_prefactor_per_second_at_250_C": 15.2, "log10_rate_constant_per_second": {"r²SCAN+rVV10": [8.9, 10.1, 10.9], "rev-vdW-DF2": [10.6, 11.5, 12.1], "optB88-vdW": [8.2, 9.5, 10.4], "HSE06-D3(BJ)": [8.2, 9.6, 10.5], "ωB97M-V": [9.1, 10.3, 11.1], "spread": [2.4, 2.0, 1.7]}}}, "fastest_reaction_by_r²SCAN+rVV10_at_250_C": {"equation": "O–H* + RuO₄ → O–RuO₃(OH)*", "doubts": ["Some of these results are doubtful; see the notes after them."], "sort": "addition of the face's O–H to its oxo ligand", "lengths_at_its_top_Å": {"O–H, parting": 1.39, "H–O, forming": 1.07, "Ru–O, forming": 2.22}, "bader_charge_of_the_gas's_atoms_at_its_end_e": -0.1, "barrier_eV": {"r²SCAN+rVV10": 1.28, "rev-vdW-DF2": 1.2, "optB88-vdW": 1.24, "HSE06-D3(BJ)": 1.5, "ωB97M-V": 1.59, "spread": "0.39 eV (30%)"}, "top_eV": {"r²SCAN+rVV10": 0.64, "rev-vdW-DF2": 0.71, "optB88-vdW": 0.53, "HSE06-D3(BJ)": 0.81, "ωB97M-V": 0.97, "spread": "0.44 eV (69%)"}, "reaction_energy_eV": {"r²SCAN+rVV10": 0.51, "rev-vdW-DF2": 0.62, "optB88-vdW": 0.41, "HSE06-D3(BJ)": 0.64, "ωB97M-V": 0.67, "spread": "0.26 eV (51%)"}, "vibrations": "calculated", "log10_prefactor_per_second_at_250_C": 11.0, "notes_on_the_results": {"doubts": ["By r²SCAN+rVV10 at 250 °C its product mostly falls back, so its rate rests on the assumed further step, and would be higher if that is quicker."]}}, "log10_rate_of_the_fastest_reaction_per_site_per_second": {"r²SCAN+rVV10": [-19.1, -17.8, -16.9], "rev-vdW-DF2": [-20.4, -18.8, -17.7], "optB88-vdW": [-17.9, -16.8, -16.0], "HSE06-D3(BJ)": [-20.7, -19.1, -17.9], "ωB97M-V": [-21.1, -19.4, -18.2], "spread": [3.2, 2.6, 2.2]}}}, "comparison": {"about": "These are calculated steps on ideal slabs, and no forecast of whether or where a film grows, even where the methods agree. A rule that we built on such steps called 22 of 50 published cases of selective deposition rightly (44%), where always saying “no selectivity” gets 25. What follows comes from the same states as the rates above. The precursor's uptake is how often an empty site gains it for at least a second. Where the bound molecule stays that long, every collision is assumed to count, less any that a calculated saddle before that state turns back. Otherwise it's the collisions times the chance of its likeliest reaction that leaves its central atom there. It has a range where a product can fall back or carry that atom off, or where the whole molecule, if it ignored its neighbours, would fill most sites but leaves within a second, as the further step that uses that state up takes a second or no time. Where r²SCAN+rVV10 has a by-product leave within that second, its calculated exit is the further step, and gives no range.", "log10_of_the_precursor's_uptake_on_H-terminated Si(110)_over_that_on_SiO₂": {"r²SCAN+rVV10": ["9.6 to 21.6", "8.0 to 20.0", "6.9 to 18.9"], "rev-vdW-DF2": ["10.7 to 23.2", "8.9 to 21.3", "7.7 to 20.0"], "optB88-vdW": ["9.4 to 21.5", "7.9 to 20.0", "6.9 to 18.9"], "HSE06-D3(BJ)": ["12.0 to 23.7", "10.0 to 21.7", "8.6 to 20.3"], "spread": [2.6, 2.1, 1.7]}, "at_250_C": "By r²SCAN+rVV10, on H-terminated Si(110) the precursor is taken up by reacting (Si–H* + RuO₄ → Si–(RuO₄·H)*), at about 10^2 s⁻¹. On H-terminated Si(110) that reaction may have an easier way than the one that is given, so the rate may be too low. On H-terminated Si(110) a reaction whose path wasn't found could be faster. On SiO₂ the precursor is taken up by reacting (O–H* + RuO₄ → O–RuO₃(OH)*), at under 10^-10 s⁻¹, or at about 10^-6 s⁻¹ if that product, which can fall back, is used up at once. Its calculated uptake is at least tenfold faster on H-terminated Si(110) by all 4 methods."}, "run_times": {"about": "Measured hours of all the calculations that this pair draws on, most of which other records share. A card is a GPU.", "programs": ["dft", "dft", "PET-MAD-S 1.6.0", "simple-dftd3 1.7"], "r²SCAN+rVV10": {"core_hours": 255.21}, "rev-vdW-DF2": {"core_hours": 6.8}, "optB88-vdW": {"core_hours": 6.9}, "HSE06-D3(BJ)": {"core_hours": 22.22, "card_hours": 0.03}, "ωB97M-V": {"core_hours": 0.08, "card_hours": 0.05}, "searches, and other runs": {"core_hours": 94.75, "card_hours": 0.12}}}